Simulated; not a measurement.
{"formula": "KPuTiO6", "space_group": "P-31c", "property": "electric field gradients and quadrupole couplings", "method": {"name": "r²SCAN+U (U = 1 eV on Pu and 1.4 eV on Ti)", "program": "dft", "known_error": "In our tests on 74 crystals, none a known magnet or with a U, 83 quadrupole couplings lay typically 10% from the measured ones, but small ones can be far off, and in four salts with nearly degenerate d orbitals Fe's Mössbauer splittings were mostly 1.6 to 3 times too large."}, "notes": ["The gradients are for atoms at rest. Vzz is the tensor's principal value of largest size. A coupling is the size of eQVzz/h, for the isotope's tabulated quadrupole moment Q (Stone, IAEA, INDC(NDS)-0833, 2021).", "Spin–orbit coupling is left out, which can move the gradients at and beside Pu. In our tests it moved some heavy elements' by next to nothing, and Bi's in Bi₂Se₃ by over half.", "The gradients are those of the magnetic state, whose order, uneven filling of the orbitals or slight distortion can give a site a gradient or an asymmetry that the structure's symmetry forbids. Where it makes a site's atoms differ, the largest is given. An NQR line leaves out the hyperfine field of that order, which would split it.", "The remaining notes are on the crystal's structure and ground state.", "With spin–orbit coupling a gap in r²SCAN+U is usually too narrow, so it needn't be nearer the real one than the gap without.", "r²SCAN+U can choose the wrong magnetic order, or give one to a crystal that really has none."], "caution": "The crystal's structure or ground state is in some doubt; see the notes after the results.", "structure": {"cell": {"a": 5.346, "c": 11.67}, "sites": [["K", "2b", 0, 0, 0], ["Pu", "2c", "1/3", "2/3", 0.25], ["Ti", "2d", "2/3", "1/3", 0.25], ["O", "12i", 0.0037, 0.3806, 0.6589]], "relaxed_in": "r²SCAN+U (U = 1 eV on Pu and 1.4 eV on Ti)", "starting_structure": "a calculated one from the Alexandria database"}, "values": {"sites": {"K": {"Vzz_1e21_V_per_m2": -1.76, "asymmetry": 0.0, "isotope": "39K", "quadrupole_coupling_size_MHz": 2.57, "highest_NQR_line_MHz": 1.28}, "Pu": {"Vzz_1e21_V_per_m2": null}, "Ti": {"Vzz_1e21_V_per_m2": 0.67, "asymmetry": 0.0, "Vzz_axis": "along c", "isotope": "49Ti", "quadrupole_coupling_size_MHz": 4.0, "highest_NQR_line_MHz": 0.858}, "O": {"Vzz_1e21_V_per_m2": 4.43, "asymmetry": 0.46, "isotope": "17O", "quadrupole_coupling_size_MHz": 2.74, "highest_NQR_line_MHz": 0.792}}}, "ground_state": {"method": "r²SCAN+U", "program": "dft", "energy_above_hull_meV_per_atom": 134, "magnetic_order": "ferromagnetic", "kind_of_order_is_decided_in_this_method": false}, "notes_on_the_results": {"notes": ["In 10²¹ V/m², Vzz comes out as +30.8 (asymmetry 0.00) at Pu. That isn't given as a value, since the f shell may be partly filled, and this calculation can't be relied on for which of its orbitals are filled.", "The remaining notes are on the crystal's structure and ground state.", "The ground state's moments on plutonium are the spins alone, without the orbital moments that spin–orbit coupling brings. The real moments on plutonium, and their order, may be quite different, or they may vanish.", "The magnetic order is undecided, since the lowest states are too close to rank with confidence.", "The gap depends on the order: in r²SCAN+U and on the same k-points, another state, with opposed spins and no net moment, has a gap that is 0.06 eV wider.", "The electrons with a U may settle in several states, and this is the lowest that a search found in this cell."]}, "run_times": {"this_property": ["r²SCAN+U single point with electric field gradients (18 atoms, 196 k-points, spin-polarised): 41 s on 16 vCPUs (Intel Xeon)."]}}